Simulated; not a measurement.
{"formula": "BaLa2Mg3", "space_group": "P4/mmm", "property": "electric field gradients and quadrupole couplings", "method": {"name": "r²SCAN", "program": "dft", "known_error": "In our tests on 74 crystals, 83 quadrupole couplings of various elements lay typically 10% from the measured ones, and within 25% four times in five, though small ones can be far off."}, "notes": ["The gradients are for atoms at rest. Vzz is the tensor's principal value of largest size. A coupling is the size of eQVzz/h, for the isotope's tabulated quadrupole moment Q (Stone, IAEA, INDC(NDS)-0833, 2021). A site's number counts its element's sites in the structure's order."], "caution": "Some of these results are doubtful; see the notes after them.", "structure": {"cell": {"a": 4.07, "c": 12.544}, "sites": [["Ba", "1a", 0, 0, 0], ["La", "2g", 0, 0, 0.3491], ["Mg", "1d", 0.5, 0.5, 0.5], ["Mg", "2h", 0.5, 0.5, 0.1957]], "relaxed_in": "r²SCAN", "starting_structure": "a calculated one from the Alexandria database"}, "values": {"sites": {"Ba": {"Vzz_1e21_V_per_m2": -8.53, "asymmetry": 0.0, "isotope": "137Ba", "quadrupole_coupling_size_MHz": 48.7, "highest_NQR_line_MHz": 24.3}, "La": {"Vzz_1e21_V_per_m2": 3.88, "asymmetry": 0.0, "Vzz_axis": "along c (towards a neighbouring La)", "isotope": "139La", "quadrupole_coupling_size_MHz": 19.3, "highest_NQR_line_MHz": 4.14}, "Mg1": {"Vzz_1e21_V_per_m2": 0.08, "asymmetry": 0.0, "isotope": "25Mg", "quadrupole_coupling_size_MHz": 0.388, "highest_NQR_line_MHz": 0.116}, "Mg2": {"Vzz_1e21_V_per_m2": -0.18, "asymmetry": 0.0, "isotope": "25Mg", "quadrupole_coupling_size_MHz": 0.883, "highest_NQR_line_MHz": 0.265}}}, "ground_state": {"method": "r²SCAN", "program": "dft", "energy_above_hull_meV_per_atom": 29, "magnetic_order": "none"}, "notes_on_the_results": {"notes": ["At Ba, Mg1 and Mg2, a coarser mesh of k-points may change the gradient by up to a quarter, or by 0.04 × 10²¹ V/m² where it is small."]}, "run_times": {"this_property": ["r²SCAN single point with electric field gradients (6 atoms, 1,960 k-points): 12 s on 16 vCPUs (AMD EPYC).", "r²SCAN single point with electric field gradients (6 atoms, 968 k-points): 23 s on 4 vCPUs (AMD EPYC).", "Together these used 4.7 vCPU-minutes."]}}